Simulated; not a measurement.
{"formula": "ScTaSi2O8", "space_group": "I-4m2", "property": "elastic stiffness", "method": {"name": "r²SCAN, from the stresses under strains of about 1% with the atoms relaxed, at 0 K", "program": "dft", "known_error": "In our tests of r²SCAN on semiconductors and insulators without moments, the bulk modulus was typically 6% from the measured one (167 crystals), and the shear modulus 4%, mostly too high (57)."}, "notes": ["The constants are the independent ones, in Voigt's notation, with x along a and y in the plane of a and b.", "The first three moduli are a polycrystal's, as Hill's means of Reuss's and Voigt's bounds, and they give the sound speeds and the Debye temperature. The hydrostatic bulk modulus is a single crystal's, in the limit of zero pressure. The minimum conductivity is Cahill's estimate of what vibrations alone would carry in the same solid fully disordered, at high temperature, and isn't the crystal's.", "An elastically stable crystal can still have unstable vibrations.", "The values leave out spin–orbit coupling.", "The remaining notes are on the crystal's structure and ground state.", "In a wide-gap oxide of Ti, V, Nb, Ta, Mo or W, the gap in r²SCAN is typically 0 to 15% below the measured edge of absorption, by our tests."], "structure": {"cell": {"a": 6.485, "c": 5.909}, "sites": [["Sc", "2a", 0, 0, 0], ["Ta", "2c", 0, 0.5, 0.25], ["Si", "2b", 0, 0, 0.5], ["Si", "2d", 0, 0.5, 0.75], ["O", "8i", 0.1928, 0, 0.6751], ["O", "8i", 0.3187, 0, 0.0613]], "relaxed_in": "r²SCAN", "starting_structure": "a calculated one from the Alexandria database"}, "values": {"bulk_modulus_GPa": 239, "shear_modulus_GPa": 117, "young_modulus_GPa": 301, "poisson_ratio": 0.29, "elastically_stable": true, "elastic_constants_GPa": {"C11": 440, "C12": 78.1, "C13": 158, "C33": 510, "C44": 116, "C66": 60.4}, "density_g_per_cm3": 5.48, "hydrostatic_bulk_modulus_GPa": 236, "bulk_modulus_bounds_GPa": [236, 242], "shear_modulus_bounds_GPa": [108, 125], "universal_anisotropy_index": 0.78, "bulk_over_shear_modulus": 2.05, "young_moduli_along_x_y_z_GPa": [389, 389, 414], "linear_compressibilities_along_x_y_z_per_TPa": [1.64, 1.64, 0.94], "longitudinal_sound_speed_km_per_s": 8.49, "transverse_sound_speed_km_per_s": 4.61, "mean_sound_speed_km_per_s": 5.15, "debye_temperature_K": 703, "minimum_lattice_thermal_conductivity_W_per_m_K": 2.1}, "ground_state": {"method": "r²SCAN", "program": "dft", "energy_above_hull_meV_per_atom": 35, "magnetic_order": "none"}, "run_times": {"this_property": ["r²SCAN relaxation in a fixed cell for the elastic constants, 4 runs (12 atoms, 192 k-points): from 10 s (3 steps) to 20 s (6 steps) on 16 vCPUs, summing to 57 s."]}}